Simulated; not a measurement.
{"formula": "CrFe3Rh12", "space_group": "P4/mmm", "property": "orbital make-up of the electronic states", "method": {"name": "r²SCAN, with Löwdin's projections of the states", "program": "our DFT code", "known_error": "In our tests on 61 crystals, our DFT code and VASP agreed within 0.05 eV on a centre and 1 point on a share nine times in ten, but another choice of orbitals often changes a share by 10 to 60% of itself, and typically moves a centre by 0.1 eV, or by 0.3 for an early metal's d and 0.7 for a metal's p."}, "notes": ["Our DFT code projects the states on free atoms' orbitals, made orthogonal by Löwdin's method, and our own script averages over energy, so counts and shares are approximate.", "A shell's centre is the mean energy of the middle 80% of its filled states, over all its element's atoms, and its marks are the means around their 10% and 90% points. Its count includes its share of the bonds, so a formally empty shell has one too.", "Energies are from the Fermi level, and states are counted down to −12 eV, or −17 for Cr 3d. A shell may have gaps between its marks, so its centre is a mean and needn't be a level. Weight in a distant band can pull a mark far out, and the centre too.", "Densities of states are of both spins, and are converged to about 5%, except beside narrow peaks and in dips. Those at the Fermi level are averaged over about 0.1 eV, so beside a steep edge they take in its tail.", "The rest of the states lies in shells that aren't named, such as most elements' outer s, or in no orbital, as between the atoms. Most metals' empty p shells aren't projected on, so their neighbours' counts and shares take in part of that weight.", "The remaining notes are on the crystal's structure and ground state.", "r²SCAN puts the magnetic metals Cr, Fe and Co too low in energy beside many of their compounds, so one that has been made can seem unstable, most of all where that element is among its competing phases.", "r²SCAN can give a metal moments that are too large, or that the real one lacks, and can choose the wrong order."], "structure": {"cell": {"a": 3.778, "c": 15.137}, "sites": [["Cr", "1a", 0, 0, 0], ["Fe", "1b", 0, 0, 0.5], ["Fe", "2g", 0, 0, 0.252], ["Rh", "1c", 0.5, 0.5, 0], ["Rh", "1d", 0.5, 0.5, 0.5], ["Rh", "2h", 0.5, 0.5, 0.2494], ["Rh", "4i", 0, 0.5, 0.1242], ["Rh", "4i", 0, 0.5, 0.3749]], "relaxed_in": "r²SCAN", "starting_structure": "a calculated one from the Alexandria database"}, "values": {"filled_shells": {"Cr 3d": {"electrons_per_atom": 4.9, "centre_eV": -2.34, "lower_mark_eV": -4.9, "upper_mark_eV": -0.6}, "Fe 3d": {"electrons_per_atom": 6.4, "centre_eV": -3.55, "lower_mark_eV": -5.4, "upper_mark_eV": -0.9}, "Rh 4d": {"electrons_per_atom": 8.2, "centre_eV": -2.88, "lower_mark_eV": -5.2, "upper_mark_eV": -0.7}}, "states_at_the_fermi_level_per_eV_per_atom": 0.82, "mean_states_per_eV_per_atom_in_ranges_from_the_fermi_level": {"−1.5 to 0 eV": 1.38, "−0.3 to 0 eV": 0.98, "0 to 0.3 eV": 0.78, "0 to 1.5 eV": 0.97}, "shares_at_the_fermi_level_percent": {"Rh 4d": 74, "Fe 3d": 10, "Cr 3d": 6, "the rest": 10}, "states_at_the_fermi_level_per_eV_per_atom_of_its_element": {"Cr 3d": 0.83, "Fe 3d": 0.44, "Rh 4d": 0.82}}, "ground_state": {"method": "r²SCAN", "program": "our DFT code", "energy_above_hull_meV_per_atom": 12, "magnetic_order": "ferrimagnetic"}, "notes_on_the_results": {"notes": ["Within 1.5 eV of the Fermi level the density of states, per eV and atom and averaged over about 0.1 eV, is highest (1.75) at −0.70 eV. Within 1.5 eV of the Fermi level it is lowest (0.76) at +0.10 eV."]}, "run_times": {"this_property": ["Our DFT code, r²SCAN single point with density of states (16 atoms, 243 k-points, 1,445-point k-mesh for the density of states, spin-polarised): 2.5 min on 16 vCPUs (Intel Xeon)."]}}